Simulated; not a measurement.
{"formula": "KHBr3", "space_group": "P2_1/c", "property": "band gap", "method": {"name": "HSE06, without phonons or spin–orbit coupling, but for the values that name the coupling", "program": "dft", "known_error": "In our tests on 27 semiconductors to which it gave under 1 eV, HSE06 missed the measured gap by 0.2 eV on average."}, "notes": ["The change that spin–orbit coupling makes to the gap is from HSE06 made self-consistent with it.", "Coordinates of k are in the reciprocal axes of the conventional cell."], "caution": "Some of these results are doubtful; see the notes after them.", "structure": {"cell": {"a": 8.562, "b": 6.327, "c": 11.477, "beta": 110.44}, "sites": [["K", "4e", 0.2382, 0.2033, 0.33], ["H", "4e", 0.2898, 0.5551, 0.1222], ["Br", "4e", 0.1325, 0.7243, 0.6054], ["Br", "4e", 0.1474, 0.7143, 0.3597], ["Br", "4e", 0.4192, 0.1239, 0.636]], "relaxed_in": "r²SCAN+rVV10", "starting_structure": "a calculated one from the Alexandria database"}, "values": {"band_gap_eV": 0.09, "gap_type": "direct", "valence_top_at": "zone-boundary point k = (0, 0.5, 0.5)", "conduction_bottom_at": "zone-boundary point k = (0, 0.5, 0.5)", "least_direct_gap_eV": 0.09, "band_gap_with_spin_orbit_eV": 0.06, "valence_top_with_spin_orbit_at": "near k = (0.31, 0.48, −0.49)", "conduction_bottom_with_spin_orbit_at": "near k = (0.31, 0.48, −0.49)", "least_direct_gap_with_spin_orbit_eV": 0.06}, "ground_state": {"method": "r²SCAN+rVV10", "program": "dft", "energy_above_hull_meV_per_atom": 64, "band_gap_eV": 0.05, "magnetic_order": "none"}, "notes_on_the_results": {"notes": ["In so narrow a gap the coupling may have inverted the bands, which this calculation doesn't check."]}, "run_times": {"this_property": ["HSE06 single point with band energies, 12 runs (20 atoms): from 23 s (24 k-points, bands at 6 k-points) to 40 s (24 k-points, bands at 3 k-points) on 32 vCPUs (Intel Xeon), summing to 6.0 min.", "HSE06 single point with band energies, 10 runs (20 atoms, 9 k-points): from 14 s to 57 s (both of those: bands at 12 k-points) on 16 vCPUs, summing to 5.0 min.", "r²SCAN+SOC single point with band energies (20 atoms, 50 k-points, with a search for the band edges over many further k-points): 5.3 min on 16 vCPUs (Intel Xeon).", "HSE06+SOC single point with band energies, 15 runs (20 atoms, 18 k-points): from 3.6 min (bands at 2 k-points) to 13 min (bands at 12 k-points) on 32 vCPUs (Intel Xeon), summing to 94 min.", "r²SCAN single point (20 atoms, 18 k-points): 12 s on 4 vCPUs (Intel Xeon).", "r²SCAN single point (20 atoms, 168 k-points): 7 s on 16 vCPUs (AMD EPYC).", "r²SCAN single point with band energies, 6 runs (20 atoms, 96 k-points): from 7 s (bands at 38 k-points) to 26 s (bands at 129 k-points) on 16 vCPUs, summing to 95 s.", "Together these used 57 vCPU-hours."]}}